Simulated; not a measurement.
{"formula": "Ba3CrN4", "space_group": "Pnma", "property": "electric field gradients and quadrupole couplings", "method": {"name": "r²SCAN", "program": "dft", "known_error": "In our tests on 74 crystals, 83 quadrupole couplings of various elements lay typically 10% from the measured ones, and within 25% four times in five, though small ones can be far off."}, "notes": ["The gradients are for atoms at rest. Vzz is the tensor's principal value of largest size. A coupling is the size of eQVzz/h, for the isotope's tabulated quadrupole moment Q (Stone, IAEA, INDC(NDS)-0833, 2021). A site's number counts its element's sites in the structure's order.", "The remaining notes are on the crystal's structure and ground state.", "The gap in r²SCAN is typically 20 to 30% too narrow, by our tests."], "caution": "Some of these results are doubtful; see the notes after them.", "values": {"sites": {"Ba1": {"Vzz_1e21_V_per_m2": 23.4, "asymmetry": 0.5, "isotope": "137Ba", "quadrupole_coupling_size_MHz": 134, "highest_NQR_line_MHz": 69.6}, "Ba2": {"Vzz_1e21_V_per_m2": 10.5, "asymmetry": 0.43, "isotope": "137Ba", "quadrupole_coupling_size_MHz": 60.1, "highest_NQR_line_MHz": 31.0}, "Cr": {"Vzz_1e21_V_per_m2": 1.85, "asymmetry": 0.3, "isotope": "53Cr", "quadrupole_coupling_size_MHz": 6.72, "highest_NQR_line_MHz": 3.41}, "N1": {"Vzz_1e21_V_per_m2": -1.38, "asymmetry": 0.18, "Vzz_axis": "towards a neighbouring Cr", "isotope": "14N", "quadrupole_coupling_size_MHz": 0.681, "highest_NQR_line_MHz": 0.541}, "N2": {"Vzz_1e21_V_per_m2": 0.28, "asymmetry": 0.13, "Vzz_axis": "at 46° to its shortest bond (to Cr)", "isotope": "14N", "quadrupole_coupling_size_MHz": 0.137, "highest_NQR_line_MHz": 0.107}, "N3": {"Vzz_1e21_V_per_m2": 1.15, "asymmetry": 0.93, "Vzz_axis": "at 76° to its shortest bond (to Cr)", "isotope": "14N", "quadrupole_coupling_size_MHz": 0.566, "highest_NQR_line_MHz": 0.556}}}, "structure": {"cell": {"a": 7.75, "b": 9.554, "c": 7.903}, "sites": [["Ba", "4c", 0.1542, 0.25, 0.0813], ["Ba", "8d", 0.0493, 0.5451, 0.2829], ["Cr", "4c", 0.2212, 0.25, 0.516], ["N", "4c", 0.014, 0.25, 0.4343], ["N", "4c", 0.2083, 0.25, 0.7381], ["N", "8d", 0.1698, 0.5986, 0.9558]], "relaxed_in": "r²SCAN", "starting_structure": "a calculated one from the Alexandria database"}, "ground_state": {"method": "r²SCAN", "program": "dft", "energy_above_hull_meV_per_atom": 27, "magnetic_order": "none"}, "notes_on_the_results": {"notes": ["By Löwdin's projections, N1's p orbital along the axis of Vzz holds 1.35 electrons, and the two across it 1.35 each on average; N2's p orbital along the axis of Vzz holds 1.34 electrons, and the two across it 1.37 each on average; N3's p orbital along the axis of Vzz holds 1.34 electrons, and the two across it 1.35 each on average. These counts move charge from anions to cations, so they compare only between sites with like neighbours, and to about 0.03 electron. In our tests an imbalance of under 0.2 electron followed the gradient poorly.", "Where the asymmetry is near 1, Vzz's sign and axis say little.", "The remaining notes are on the crystal's structure and ground state.", "The crystal lies 27 meV per atom above another structure of this formula, one built by analogy with a form of Sr₃CrN₄, in space group Pbca."]}, "run_times": {"this_property": ["r²SCAN single point with electric field gradients (32 atoms, 72 k-points): 17 s on 16 vCPUs (AMD EPYC).", "r²SCAN single point (32 atoms, 72 k-points): 29 s on 16 vCPUs (AMD EPYC).", "Together these used 12 vCPU-minutes."]}}